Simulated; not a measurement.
{"formula": "MgTe", "space_group": "P6_3/mmc", "property": "point defect", "of": {"defect": "F on Te's site"}, "method": {"name": "r²SCAN+rVV10 supercell at one k-point, searched from several starting structures in PBEsol, corrected for its size, and set against HSE06's band edges", "program": "VASP 6.6.1, with our DFT code for the band edges and the permittivity, and pydefect 0.10.1 for the correction", "known_error": "Twenty donors' levels were 0.15 eV from measured ones on average, but the seven deeper than 0.1 eV were 0.4 off and the worst 1.4; formation energies were 0.5 eV off for Schottky and Frenkel pairs, nearly all in halides, and a like calculation of neutral oxygen vacancies was 0.8 eV off."}, "notes": ["Charges from +1 to −1 were calculated, in a supercell of 48 atoms whose images lie 10.8 Å apart. There, at one mean-value k-point, away from Γ, VASP relaxed nine defect structures with PBEsol, and then, with r²SCAN+rVV10, the best at each charge that the defect held. A relaxation stops, often at its first step in the second functional, once it is predicted to gain under 4 meV more in the first or 8 meV in the second, and that gain is counted. One that runs out of steps may have up to 50 meV left. The size correction (after Kumagai and Oba) uses a static permittivity of 16.5 to 19.9 by axis.", "F₂ is taken as no richer than at 1000 K and 1 bar, and all else is at 0 K.", "Only the nearest neighbours are listed, so longer bonds may be left out.", "The remaining notes are on the crystal's structure and ground state.", "The gap in r²SCAN+rVV10 is typically 20 to 30% too narrow, by our tests.", "With spin–orbit coupling a gap in r²SCAN+rVV10 is usually too narrow, so it needn't be nearer the real one than the gap without."], "caution": "Some of these results are doubtful; see the notes after them.", "values": {"host_band_gap_eV": 1.51, "stable_charges": [1, 0], "transition_levels": [{"charges": "+1/0", "above_valence_band_eV": 1.5, "below_conduction_band_eV": 0.01, "kind": "shallow donor"}], "formation_energy_with_fermi_level_at_valence_band_top_eV": {"+1": 0.1, "0": 1.6}, "formation_energy_with_fermi_level_in_mid_gap_eV": 0.86, "growth_for_these_energies": {"favours_the_defect": "most", "chemical_potentials_from_elements_at_0_K_eV": {"F": -5.81, "Te": -2.01}, "in_equilibrium_with": ["elemental Mg", "solid MgF₂ from the Materials Project"]}}, "structure": {"cell": {"a": 4.191, "c": 6.839}, "sites": [["Mg", "2a", 0, 0, 0], ["Te", "2c", "1/3", "2/3", 0.25]], "relaxed_in": "r²SCAN+rVV10", "starting_structure": "a calculated one from the Open Quantum Materials Database"}, "ground_state": {"method": "r²SCAN+rVV10", "program": "our DFT code", "energy_above_hull_meV_per_atom": 23, "magnetic_order": "none"}, "notes_on_the_results": {"notes": ["Aligned by the mean electrostatic potential, HSE06's valence-band top lies 0.25 eV below r²SCAN+rVV10's, and its conduction-band bottom 0.09 eV below r²SCAN+rVV10's, whose gap is 1.34 eV with the supercell's settings. These values leave out spin–orbit coupling, which narrows the ground state's gap by 0.25 eV. Unless it is said below, a deep level stays put while those edges move, so its depth changes by that edge's shift.", "The level (+1/0) is shallow: no deeper state of its electron was found by a search that began in PBEsol, and a hydrogen-like model with a calculated band mass of 0.29 free-electron masses binds it by roughly 0.013 eV.", "At a charge of +1, it has 2 Mg at 1.95 Å, where Te had 6 Mg at 2.96 Å (of which 4 Mg are now 3.69 to 3.81 Å away), and lies 1.0 Å off the site.", "At a charge of −1 the extra electrons spread widely from each of the search's usual starting structures that settled in PBEsol, whose conduction band lies too low. So four distorted starting structures were relaxed again at a k-point where that band lies 0.32 eV higher. The lowest structure that kept those electrons localised was relaxed in r²SCAN+rVV10 at the usual k-point, and kept them there too.", "With the Fermi level at the valence-band top, the formation energy is 3.99 eV at a charge of −1. By these runs that charge is never stable, and in a larger cell the defect may not keep it.", "The remaining notes are on the crystal's structure and ground state.", "The crystal lies 23 meV per atom above another structure of this formula, a measured one (COD 1538744) in space group P6_3mc."]}, "run_times": {"this_property": ["Our DFT code, r²SCAN single point, 2 runs (4 atoms): 4 s (144 k-points) and 6 s (486 k-points) on 4 vCPUs (AMD EPYC).", "Our DFT code, r²SCAN single point with band energies, 3 runs (4 atoms): from 3 s (144 k-points, bands at 21 k-points) to 7 s (144 k-points, bands at 65 k-points) on 4 vCPUs (AMD EPYC), summing to 15 s.", "Our DFT code, HSE06 single point with band energies (4 atoms, 196 k-points, bands at 2 k-points): 23 s on 16 vCPUs (AMD EPYC).", "Our DFT code, r²SCAN DFPT Γ-point phonons, permittivity and Born charges with their ground state (4 atoms, 196 k-points, 600-point k-mesh for the density and further k-points of its own for the field's response): 49 s on 4 vCPUs (AMD EPYC).", "pydefect, finite-size charge corrections, 9 runs: 2 to 3 s each on 4 vCPUs, summing to 19 s.", "Its runs, timed or not, include those on the perfect crystal, and any on an element, but not those behind its hull of competing phases."]}}